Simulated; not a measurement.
{"formula": "Ga2AsP", "space_group": "R3m", "property": "point defect", "of": {"defect": "C on As's site"}, "method": {"name": "HSE06 supercell at one k-point, with the atoms held where r²SCAN left them after a search in PBEsol, and corrected for its size", "program": "VASP 6.6.1, with our DFT code for the band gap and the permittivities, and pydefect 0.10.1 for the correction", "known_error": "Only two deep acceptors' levels were checked, which were 0.06 and 0.13 eV deeper than measured."}, "notes": ["Charges from +1 to −1 were calculated, in a supercell of 48 atoms whose images lie 10.4 Å apart. There, at one mean-value k-point, away from Γ, VASP relaxed seven defect structures with PBEsol, and then, with r²SCAN, the best at each charge that the defect held. A relaxation stops, often at its first step in the second functional, once it is predicted to gain under 4 meV more in the first or 8 meV in the second, and that gain is counted. One that runs out of steps may have up to 50 meV left. The size correction (after Kumagai and Oba) uses a static permittivity of 12.3 to 12.4 by axis.", "Only the nearest neighbours are listed, so longer bonds may be left out.", "A shallow level's depth isn't the hybrid's own, since the model takes its mass and permittivity from the study in r²SCAN.", "The remaining notes are on the crystal's structure and ground state.", "The gap in r²SCAN is typically 20 to 30% too narrow, by our tests."], "caution": "Some of these results are doubtful; see the notes after them.", "structure": {"cell": {"a": 3.93, "c": 19.261}, "sites": [["Ga", "3a", 0, 0, 0], ["Ga", "3a", 0, 0, 0.4952], ["As", "3a", 0, 0, 0.6224], ["P", "3a", 0, 0, 0.1226]], "relaxed_in": "r²SCAN", "starting_structure": "a calculated one from the Materials Project"}, "values": {"host_band_gap_eV": 1.85, "stable_charges": [0, -1], "transition_levels": [{"charges": "0/-1", "above_valence_band_eV": 0.04, "below_conduction_band_eV": 1.81, "kind": "shallow acceptor"}]}, "ground_state": {"method": "r²SCAN", "program": "our DFT code", "energy_above_hull_meV_per_atom": 10, "magnetic_order": "none"}, "notes_on_the_results": {"notes": ["VASP then ran HSE06 on two of the defect's structures and on the perfect cell, with the atoms held. Those are the states that were stable in r²SCAN or might become so, and the hybrid hasn't tested any other charge. The valence-band top is the perfect cell's highest level, moved by r²SCAN's step from its k-point to the true top, and the gap of 1.9 eV is HSE06's by our DFT code.", "As the Fermi level rises through the gap, the defect's charge goes from 0 to −1. (0/−1) is shallow: no deeper state of its hole was found, and a hydrogen-like model with a calculated band mass of 0.45 free-electron masses binds it by roughly 0.04 eV. No positive state was found to be stable in the gap.", "Counting from the valence-band top, the study from r²SCAN's energies, in the same gap, has (0/−1) shallow, about 0.04 eV from the valence-band top by a hydrogen-like model.", "At a charge of −1, it has 4 Ga at 2.04 Å, where As had 4 Ga at 2.42 to 2.45 Å.", "In HSE06 some of the charge is in a band at a charge of 0, so that state is left out.", "These further numbers aren't settled. A state at a charge of 0 isn't counted, since some of the charge is in a band. If it is counted, then by HSE06's own states, at 0 and −1, (0/−1) lies 0.12 eV above the valence-band top. The energy of so spread a hole depends on the cell. At its one k-point, the perfect crystal's highest filled level lies 0.19 eV below the valence-band top, and the hole gains up to 0.13 eV by exchange with itself.", "The remaining notes are on the crystal's structure and ground state.", "Another structure of this formula, one from Alexandria in space group I-42d, lies 6 meV per atom below the crystal."]}, "run_times": {"this_property": ["Our DFT code, r²SCAN single point (4 atoms, 108 k-points): 2 s on 4 vCPUs (AMD EPYC 9R45).", "Our DFT code, HSE06 single point with band energies (4 atoms, 196 k-points, bands at 1 k-point): 16 s on 16 vCPUs (AMD EPYC).", "Our DFT code, r²SCAN single point with band energies (4 atoms, 256 k-points, bands at 4 k-points): 5 s on 4 vCPUs (Intel Xeon 6975P-C).", "Our DFT code, r²SCAN DFPT Γ-point phonons, permittivity and Born charges with their ground state (4 atoms, 256 k-points, 864-point k-mesh for the density and further k-points of its own for the field's response): 1.8 min on 4 vCPUs (AMD EPYC).", "pydefect, finite-size charge corrections, 7 runs: 2 to 3 s each on 4 vCPUs, summing to 20 s.", "Its runs, timed or not, include those on the perfect crystal, and the semilocal search for the defect's structures."]}}